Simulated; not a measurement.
{"formula": "K2Na2IrO4", "space_group": "P2_1/c", "property": "magnetic ground state among collinear orders", "method": {"name": "r²SCAN", "program": "dft", "known_error": "On insulators without a U in our tests, it told rightly whether a magnet has a net moment or is an antiferromagnet in 124 of 135, missed measured ordered moments by 0.4 μB on average, and gave an order to 9 of 22 that really have none. Its competing phases and elements may have used any of our builds. Put on one zero, their energies agreed within 0.13 meV per atom in nine of ten, but about one magnetic run in fifty ended in another state."}, "notes": ["The moments are spins alone, and a site's is that within a sphere whose radius is about 0.4 of its atom's shortest bond. That holds only a third to three quarters of a 4d or 5d ion's spin.", "A label such as O1 counts that element's sites, in the structure's order.", "The values with spin–orbit coupling rest on a further run, with no atom moved and the spins started along c. All the others leave it out.", "With spin–orbit coupling a gap in r²SCAN is usually too narrow, so it needn't be nearer the real one than the gap without.", "The magnetic orders were compared without spin–orbit coupling, which is strong on Ir, and can change which is lowest."], "caution": "Some of these results are doubtful; see the notes after them.", "structure": {"cell": {"a": 5.986, "b": 11.111, "c": 9.306, "beta": 112.91}, "sites": [["K", "4e", 0.1548, 0.133, 0.2789], ["K", "4e", 0.1657, 0.6377, 0.0027], ["Na", "4e", 0.0668, 0.1081, 0.9069], ["Na", "4e", 0.4313, 0.6128, 0.405], ["Ir", "4e", 0.4862, 0.13, 0.7297], ["O", "4e", 0.2168, 0.0346, 0.7243], ["O", "4e", 0.2415, 0.7248, 0.7603], ["O", "4e", 0.2789, 0.2314, 0.5671], ["O", "4e", 0.2983, 0.5348, 0.5994]], "relaxed_in": "r²SCAN", "starting_structure": "a calculated one from the Materials Project"}, "values": {"magnetic_order": "antiferromagnetic", "kind_of_order_is_decided_in_this_method": true, "net_moment_μB_per_formula_unit": 0.0, "site_moments_μB": {"Ir": [1.18, -1.18], "O1": [0.28, -0.28], "O2": [0.27, -0.27], "O3": [0.28, -0.28], "O4": [0.25, -0.25]}, "with_spin_orbit": {"sizes_of_spin_moments_μB": {"Ir": 1.13, "O": 0.26}}, "without_it_on_the_same_k_points": {"sizes_of_spin_moments_μB": {"Ir": 1.18, "O": 0.27}}, "list_of_orders": [{"order": "the ground state's order (spins opposed in all of the Ir–Ir pairs at 5.22 Å, none at 5.36 Å and all at 5.99 Å)", "energy_meV_per_magnetic_atom": -10.0}, {"order": "spins opposed in all of the Ir–Ir pairs at 5.22 Å, none at 5.36 Å and none at 5.99 Å", "energy_meV_per_magnetic_atom": -9.1}, {"order": "spins opposed in all of the Ir–Ir pairs at 5.22 Å, half at 5.36 Å and all at 5.99 Å", "energy_meV_per_magnetic_atom": -5.6}, {"order": "spins opposed in none of the Ir–Ir pairs at 5.22 Å, all at 5.36 Å and all at 5.99 Å", "energy_meV_per_magnetic_atom": -4.8}, {"order": "parallel spins", "energy_meV_per_magnetic_atom": 0}]}, "ground_state": {"method": "r²SCAN", "program": "dft", "energy_above_hull_meV_per_atom": 0}, "notes_on_the_results": {"notes": ["By their coarse meshes of k-points, the list's energies can be several meV off.", "Spins are opposed in all of the Ir–Ir pairs at 5.22 Å and in none at 5.36 Å. The spins form (120) layers 1.9 to 2.0 Å apart, two up and two down.", "This is the lowest state found from 14 collinear starts. The list's distances and energies, per Ir, are from rougher runs with fewer k-points, on the structure relaxed from parallel spins. With the full k-points, and relaxed only where that promised a gain, this state lies 10.0 meV per Ir below parallel spins. Relaxing this order promised next to no gain, so its structure is the one to which the parallel start relaxed. The list leaves out further states, from −4.6 up.", "The ground state's band edges weren't searched for again with spin–orbit coupling, so its gap with that may be too wide.", "Without a U, the gap in r²SCAN of a compound with moments on an open d shell can be several times too narrow."]}}